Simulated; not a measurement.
{"formula": "RbLaTa2O7", "space_group": "P4/mmm", "property": "Bader charges", "method": {"name": "r²SCAN, with Bader's analysis of the density", "program": "our DFT code", "known_error": "In our tests on over 100 crystals, our DFT code's and VASP's mean charges of an element differed by 0.01 e in the median, and by about 0.3 e at most, in perchlorates, where our DFT code's match a calculation with all the electrons."}, "notes": ["Sites are numbered by element in the order of the structure's list, and are given only where an element's atoms differ by 0.05 e or more.", "A Bader charge is not an oxidation state: in a salt it's usually smaller, and in an alloy it also counts how the atoms share the space.", "Our own script averages the atoms' charges, and gives any maximum of the density on a bond between two like atoms of a non-metal or metalloid to those atoms.", "The values leave out spin–orbit coupling.", "The remaining notes are on the crystal's structure and ground state.", "The gap in r²SCAN is typically 20 to 30% too narrow, by our tests."], "structure": {"cell": {"a": 3.876, "c": 11.238}, "sites": [["Rb", "1a", 0, 0, 0], ["La", "1b", 0, 0, 0.5], ["Ta", "2h", 0.5, 0.5, 0.2961], ["O", "1d", 0.5, 0.5, 0.5], ["O", "2h", 0.5, 0.5, 0.1375], ["O", "4i", 0, 0.5, 0.3345]], "relaxed_in": "r²SCAN", "starting_structure": "a calculated one from the Materials Project"}, "values": {"mean_charges_e": {"Rb": 0.9, "La": 2.2, "Ta": 2.97, "O": -1.29}, "charges_of_unlike_sites_e": {"O1": -1.4, "O2": -1.17, "O3": -1.32}, "mean_basin_volumes_Å3": {"Rb": 27.9, "La": 17.2, "Ta": 9.4, "O": 15.0}}, "ground_state": {"method": "r²SCAN", "program": "our DFT code", "energy_above_hull_meV_per_atom": 14, "magnetic_order": "none"}, "run_times": {"this_property": ["Our DFT code, r²SCAN single point with Bader charges (11 atoms, 256 k-points): 15 s on 4 vCPUs (AMD EPYC)."]}}